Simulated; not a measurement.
{"formula": "U3Si", "space_group": "I4/mcm", "property": "Bader charges", "method": {"name": "r²SCAN, with Bader's analysis of the density", "program": "our DFT code", "known_error": "In our tests on over 100 crystals, our DFT code's and VASP's mean charges of an element differed by 0.01 e in the median, and by about 0.3 e at most, in perchlorates, where our DFT code's match a calculation with all the electrons."}, "notes": ["A Bader charge is not an oxidation state: in a salt it's usually smaller, and in an alloy it also counts how the atoms share the space.", "Our own script averages the atoms' charges, and gives any maximum of the density on a bond between two like atoms of a non-metal or metalloid to those atoms.", "Electrons between the atoms, as in an electride, count as an atom's unless the density has a maximum there.", "The values leave out spin–orbit coupling.", "The remaining notes are on the crystal's structure and ground state.", "A partly filled 5f shell has several states in r²SCAN, and a calculation can end in one that is up to 0.1 eV per atom above the lowest, with another gap and another ranking of the magnetic orders. In our tests, r²SCAN's volumes for metals with moments on uranium ran from 4% too small to 7% too large.", "DFT can miss strong correlation in the 5f bands of uranium, so the real states at the Fermi level may be quite different.", "r²SCAN can give a metal moments that are too large, or that the real one lacks, and can choose the wrong order."], "caution": "The crystal's structure or ground state is in some doubt; see the notes after the results.", "structure": {"cell": {"a": 5.971, "c": 8.553}, "sites": [["U", "4b", 0, 0.5, 0.25], ["U", "8h", 0.2199, 0.7199, 0], ["Si", "4a", 0, 0, 0.25]], "relaxed_in": "r²SCAN", "starting_structure": "a measured one from the Crystallography Open Database"}, "values": {"mean_charges_e": {"U": 0.34, "Si": -1.02}, "mean_basin_volumes_Å3": {"U": 19.6, "Si": 17.6}}, "ground_state": {"method": "r²SCAN", "program": "our DFT code", "energy_above_hull_meV_per_atom": 5, "magnetic_order": "ferromagnetic"}, "notes_on_the_results": {"notes": ["The remaining notes are on the crystal's structure and ground state.", "The ground state's moments on uranium are the spins alone, without the orbital moments that spin–orbit coupling brings. The real moments on uranium, and their order, may be quite different, and in many such metals they vanish."]}, "run_times": {"this_property": ["Our DFT code, r²SCAN single point with Bader charges (8 atoms, 600 k-points, spin-polarised): 1.8 min on 4 vCPUs (AMD EPYC)."]}}